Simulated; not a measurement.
{"formula": "Ag2Ru2O7", "space_group": "C2/m", "property": "magnetic ground state among collinear orders", "method": {"name": "r²SCAN", "program": "dft", "known_error": "On insulators without a U in our tests, it told rightly whether a magnet has a net moment or is an antiferromagnet in 124 of 135, missed measured ordered moments by 0.4 μB on average, and gave an order to 9 of 22 that really have none. Its competing phases and elements may have used one too. Put on one zero, their energies agreed within 0.13 meV per atom in nine of ten, but about one magnetic run in fifty ended in another state."}, "notes": ["The moments are spins alone, and a site's is that within a sphere whose radius is about 0.4 of its atom's shortest bond. That holds only a third to three quarters of a 4d or 5d ion's spin.", "A label such as O3 counts that element's sites, in the structure's order."], "caution": "Some of these results are doubtful; see the notes after them.", "values": {"magnetic_order": "antiferromagnetic", "kind_of_order_is_decided_in_this_method": true, "net_moment_μB_per_formula_unit": 0.0, "site_moments_μB": {"Ru": [0.57, -0.57], "O3": [0.14, -0.14]}, "list_of_orders": [{"order": "the ground state's order (spins opposed in all of the Ru–Ru pairs at 3.13 Å, all at 3.69 Å, none at 4.92 Å and none at 4.98 Å)", "energy_meV_per_magnetic_atom": -53}, {"order": "spins opposed in all of the Ru–Ru pairs at 3.13 Å, all at 3.69 Å, all at 4.92 Å and all at 4.98 Å", "energy_meV_per_magnetic_atom": -44}, {"order": "spins opposed in all of the Ru–Ru pairs at 3.13 Å, all at 3.69 Å, none at 4.92 Å and all at 4.98 Å", "energy_meV_per_magnetic_atom": -20}, {"order": "parallel spins (0.1 μB on Ru)", "energy_meV_per_magnetic_atom": 0}]}, "structure": {"cell": {"a": 6.342, "b": 9.671, "c": 5.59, "beta": 99.81}, "sites": [["Ag", "4g", 0, 0.3124, 0], ["Ru", "4i", 0.2581, 0, 0.3872], ["O", "2c", 0, 0, 0.5], ["O", "4i", 0.4268, 0, 0.6894], ["O", "8j", 0.2261, 0.1532, 0.2147]], "relaxed_in": "r²SCAN", "starting_structure": "a calculated one from the Alexandria database"}, "ground_state": {"method": "r²SCAN", "program": "dft", "energy_above_hull_meV_per_atom": 40}, "notes_on_the_results": {"notes": ["By their coarse meshes of k-points, the list's energies can be several meV off.", "The crystal lies 40 meV per atom above another structure of this formula, one built by analogy with a form of Ag₂Ir₂O₇, in space group Fd-3m.", "Spins are opposed in all of the Ru–Ru pairs at 3.11 Å and in all at 3.70 Å. The pairs that O bridges at over 140° are Ru–O–Ru at 3.70 Å (180°), all opposed.", "This is the lowest state found from ten collinear starts. The list's distances and energies, per Ru, are from rougher runs with fewer k-points, on the structure relaxed from parallel spins. With the two compared states relaxed and with the full k-points, this state lies 65 meV per Ru below parallel spins. The list leaves out the state without moments, which lies at +5.9. In the list, the states at −44, −20 and 0 are metals.", "Without a U, the gap in r²SCAN of a compound with moments on an open d shell can be several times too narrow.", "The ground state leaves out spin–orbit coupling, which is strong on Ru, and can change or remove the moments, and with them the order and any gap."]}}